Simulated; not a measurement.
{"formula": "Pb(XeF2)3(PF6)2", "space_group": "C2/m", "property": "relaxed structure and formation energy", "method": {"name": "r²SCAN+rVV10", "program": "dft", "known_error": "On layered crystals in our tests, it missed measured formation enthalpies by 0.08 eV per atom and volumes by 1.9% on average; but in 131 F-rich crystals, r²SCAN+rVV10, mostly without a U, made every volume smaller than the measured one, by 6% on average. Its competing phases and elements may have used any of our builds. Put on one zero, their energies agreed within 0.13 meV per atom in nine of ten, but about one magnetic run in fifty ended in another state."}, "notes": ["The values with spin–orbit coupling rest on a further run, with no atom moved. All the others leave it out.", "The hull is built from a list of measured and predicted phases of these elements, in the same method. Most of those were relaxed by a learned potential and then loosely by DFT, which in a few left the potential's cell as it was.", "Without spin–orbit coupling, which lowers free atoms of Tl, Pb, Bi and Po, the cohesive energy is too high.", "A label such as P1 counts that element's sites, in the structure's order.", "Our list of phases has no other structure of this formula, so none was compared.", "Without spin–orbit coupling, the gap in r²SCAN+rVV10 of a halide of Tl or Pb is typically about 10% too narrow.", "With spin–orbit coupling a gap in r²SCAN+rVV10 is usually too narrow, so it needn't be nearer the real one than the gap without."], "caution": "Some of these results are doubtful; see the notes after them.", "values": {"formation_energy_eV_per_atom": -2.043, "energy_above_hull_meV_per_atom": 0, "cohesive_energy_eV_per_atom": 3.13, "band_gap_eV": 3.34, "gap_is_direct": true, "least_direct_gap_eV": 3.34, "density_g_per_cm3": 4.39, "volume_Å3_per_atom": 15.82, "magnetic_order": "none", "formation_energy_with_spin_orbit_eV_per_atom": -2.034, "band_gap_with_spin_orbit_eV": 3.22, "least_direct_gap_with_spin_orbit_eV": 3.24, "dimensions_of_bonding": 2, "is_polar": false, "nearest_neighbours_Å": {"P–F": 1.59, "Xe–F": 2.0, "Pb–F": 2.45}, "neighbours": {"Pb": "10 F at 2.45 to 2.86 Å", "P1 and P2": "6 F at 1.59 to 1.69 Å", "Xe1, Xe2 and Xe3": "2 F at 2.00 to 2.03 Å (177 to 180° apart)", "F1, F6, F7 and F10": "1 Xe at 2.00 to 2.03 Å and 1 Pb at 2.45 to 2.61 Å (Xe–F–Pb 133 to 149°)", "F2 and F12": "1 P at 1.65 to 1.69 Å and 1 Pb at 2.54 to 2.72 Å (P–F–Pb 118 to 145°)", "F3, F5, F8, F9 and F11": "1 P at 1.59 to 1.61 Å", "F4": "1 P at 1.64 Å and 1 Pb at 2.86 Å (P–F–Pb 105°)"}, "lowest_mixture_of_other_formulas": [{"formula": "Pb3(XeF2)11(PF6)6", "space_group": "C2/m", "share_of_atoms": 0.812, "formation_energy_eV_per_atom": -1.938, "structure_is_from": "the Materials Project"}, {"formula": "PF5", "space_group": "P6_3/mmc", "share_of_atoms": 0.125, "formation_energy_eV_per_atom": -2.827, "structure_is_from": "the Materials Project"}, {"formula": "PbF4", "space_group": "I4_1/amd", "share_of_atoms": 0.052, "formation_energy_eV_per_atom": -2.106, "structure_is_from": "OQMD"}, {"formula": "Xe", "space_group": "P6_3/mmc", "share_of_atoms": 0.01, "formation_energy_eV_per_atom": -0.171, "structure_is_from": "the Materials Project"}], "energy_above_that_mixture_meV_per_atom": -3}, "structure": {"cell": {"a": 12.204, "b": 11.957, "c": 10.557, "beta": 99.57}, "sites": [["Pb", "4i", 0.2148, 0, 0.7191], ["P", "4e", 0.25, 0.25, 0], ["P", "4i", 0.2974, 0, 0.4022], ["Xe", "2a", 0, 0, 0], ["Xe", "2b", 0, 0.5, 0], ["Xe", "8j", 0.0563, 0.2383, 0.334], ["F", "4i", 0.0333, 0, 0.8187], ["F", "4i", 0.1842, 0, 0.475], ["F", "4i", 0.2153, 0, 0.2673], ["F", "4i", 0.3717, 0, 0.5463], ["F", "4i", 0.4052, 0, 0.3364], ["F", "4i", 0.4198, 0, 0.8174], ["F", "8j", 0.078, 0.1509, 0.6308], ["F", "8j", 0.1343, 0.2383, 0.0537], ["F", "8j", 0.1843, 0.3017, 0.8695], ["F", "8j", 0.1931, 0.321, 0.3064], ["F", "8j", 0.2037, 0.3657, 0.5931], ["F", "8j", 0.2329, 0.1233, 0.9382]], "relaxed_in": "r²SCAN+rVV10", "before_relaxation": {"source": "a measured one from the Crystallography Open Database", "space_group": "C2/m", "cell": {"a": 12.242, "b": 12.053, "c": 10.961, "beta": 99}, "sites": [["Pb", "4i", 0.2154, 0, 0.7219], ["P", "4e", 0.25, 0.25, 0], ["P", "4i", 0.3014, 0, 0.4052], ["Xe", "2a", 0, 0, 0], ["Xe", "2b", 0, 0.5, 0], ["Xe", "8j", 0.0562, 0.2371, 0.3362], ["F", "4i", 0.0392, 0, 0.8304], ["F", "4i", 0.1959, 0, 0.4855], ["F", "4i", 0.2114, 0, 0.2837], ["F", "4i", 0.3822, 0, 0.5346], ["F", "4i", 0.3995, 0, 0.3289], ["F", "4i", 0.4139, 0, 0.8301], ["F", "8j", 0.0733, 0.1452, 0.6338], ["F", "8j", 0.1469, 0.2277, 0.0641], ["F", "8j", 0.1717, 0.2976, 0.8859], ["F", "8j", 0.1872, 0.3262, 0.3127], ["F", "8j", 0.201, 0.3697, 0.5918], ["F", "8j", 0.2371, 0.1274, 0.9369]]}}, "measured": ["Measured at 200 K: a = 12.242 Å, b = 12.053 Å, c = 10.961 Å and β = 99.00° (Inorganic Chemistry, 2007; COD 4308200). The relaxed volume is 4.9% smaller. In the measured cell, the relaxed fractional coordinates put every atom within 0.26 Å of its measured place. One P atom's 6 nearest F in the measured crystal lie at a mean of 1.58 Å, and in the relaxed one the same atoms lie at a mean of 1.62 Å. Either the calculation or the measurement may be at fault, since published coordinates are often much less sure than the cell."], "notes_on_the_results": {"notes": ["DFT reaches this structure both by itself and after a learned potential has taken the relaxation's first steps. No distortion of lower symmetry was looked for, except any that an order of spins or orbitals brings, so the crystal may be unstable against one.", "Through its 10 F, Pb shares an edge with 1 P, and corners with 2 P. Through its 6 F, P1 shares corners with 2 Pb. Through its 6 F, P2 shares an edge with 1 Pb. That count leaves out Xe.", "The strongest bonds, judged by their lengths, form layers, and the shortest contact between those is F–F at 2.69 Å.", "The formation energy is relative to fcc Pb, black P (measured enthalpies usually start from red P or else from white P, which lies higher), Xe atoms and F₂ molecules.", "The PbF₄ in the mixture lies 33 meV per atom below a measured form, which is in space group I4/mmm (COD 1528583).", "The relaxed crystal is itself among the listed phases, one from the Materials Project, and the Materials Project or the COD lists a sample in its space group.", "No moments survive from a start with parallel spins.", "The band gap is direct, at the zone-boundary point k = (0, 0, 0.5). Here k is in the reciprocal axes of the conventional cell.", "Its band edges weren't searched for again with spin–orbit coupling, so its gap with that may be too wide."]}, "run_times": {"relaxation_and_ground_state": ["The learned potential PET-MAD, first guess at the structure, which DFT may not use (48 atoms): 20 s on 4 vCPUs (Intel Xeon).", "r²SCAN+rVV10 single point, 3 runs (48 atoms): from 19 s (12 k-points) to 22 s (18 k-points, spin-polarised) on 16 vCPUs (AMD EPYC), summing to 63 s.", "r²SCAN+rVV10 relaxation, 4 runs (48 atoms): from 16 s (12 k-points, 3 steps) to 38 s (60 k-points, 2 steps) on 16 vCPUs (AMD EPYC), summing to 1.9 min.", "r²SCAN+rVV10 single point with band energies, 3 runs (48 atoms, 18 k-points): from 23 s (bands at 15 k-points) to 39 s (bands at 58 k-points) on 16 vCPUs (AMD EPYC), summing to 86 s.", "r²SCAN+rVV10+SOC single point with band energies (48 atoms, 12 k-points, bands at 10 k-points): 42 s on 16 vCPUs (AMD EPYC).", "Together these used 82 vCPU-minutes."]}}